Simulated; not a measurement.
{"formula": "Y4ScSe5", "space_group": "I4/m", "property": "electric field gradients and quadrupole couplings", "method": {"name": "r²SCAN", "program": "dft", "known_error": "In our tests on 74 crystals, 83 quadrupole couplings of various elements lay typically 10% from the measured ones, and within 25% four times in five, though small ones can be far off."}, "notes": ["The gradients are for atoms at rest. Vzz is the tensor's principal value of largest size. A coupling is the size of eQVzz/h, for the isotope's tabulated quadrupole moment Q (Stone, IAEA, INDC(NDS)-0833, 2021). A site's number counts its element's sites in the structure's order."], "caution": "Some of these results are doubtful; see the notes after them.", "structure": {"cell": {"a": 9.019, "c": 5.71}, "sites": [["Y", "8h", 0.1967, 0.404, 0], ["Sc", "2a", 0, 0, 0], ["Se", "2b", 0, 0, 0.5], ["Se", "8h", 0.0996, 0.7094, 0]], "relaxed_in": "r²SCAN", "starting_structure": "a calculated one from the Alexandria database"}, "values": {"sites": {"Y": {"Vzz_1e21_V_per_m2": 0.77, "asymmetry": 0.39}, "Sc": {"Vzz_1e21_V_per_m2": 1.07, "asymmetry": 0.0, "Vzz_axis": "along c (towards a neighbouring Se)", "isotope": "45Sc", "quadrupole_coupling_size_MHz": 5.7, "highest_NQR_line_MHz": 1.22}, "Se1": {"Vzz_1e21_V_per_m2": 3.44, "asymmetry": 0.0}, "Se2": {"Vzz_1e21_V_per_m2": 1.45, "asymmetry": 0.2}}}, "ground_state": {"method": "r²SCAN", "program": "dft", "energy_above_hull_meV_per_atom": 19, "magnetic_order": "none"}, "notes_on_the_results": {"notes": ["At Y, Se1 and Se2, a coarser mesh of k-points may change the gradient by up to a quarter, or by 0.04 × 10²¹ V/m² where it is small."]}, "run_times": {"this_property": ["r²SCAN single point with electric field gradients, 2 runs (10 atoms): 14 s (864 k-points) and 30 s (2,048 k-points) on 16 vCPUs (Intel Xeon)."]}}